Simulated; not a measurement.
{"material": "amorphous W₅₈Ta₃₇Y₅", "nominal_atomic_percent": {"Ta": 37.0, "W": 58.0, "Y": 5.0}, "how_its_cells_were_made": "The learned potential PET-MAD-S 1.6 cooled 6 melts of about 100 atoms (starting temperature 3000 to 3500 K) at 25 to 210 K/ps, with its pressure corrected to DFT's, to 45% of their starting temperature, and then to 300 K in a few ps. VASP, in r²SCAN at one k-point, without spin, then relaxed each glass's atoms and volume at 0 K. So fast a quench leaves more disorder than a real glass has, and the composition may really crystallise or unmix.", "cells": 6, "density": {"method": "The volume that VASP's r²SCAN gave after the learned potential's quench.", "known_error": "Against 31 measured amorphous metals it was 3% high on average, and its root-mean-square error in a change was 9%.", "g_per_cm3": 16.5}, "resistivity": {"method": "Calculated by the Kubo–Greenwood formula, in r²SCAN without spin, by our plane-wave PAW DFT code, at 500 eV on a shifted 3×3×3 mesh. The formula's delta function is broadened to a half-width of 0.1 eV at 1/e of its height. The cells' conductivities are averaged over the axes and then over the cells. The structure is VASP's relaxed one, with no thermal motion, so the temperature enters only by the Fermi function. Spin–orbit coupling, localisation beyond the cell, and a real sample's impurities, voids and surfaces are left out.", "known_error": "It narrowly missed our bar on 93 measured amorphous metals with under 40% of Mn, Fe and Co. It was about 10% low on average, and the root-mean-square error of the logarithm was 26% (32% among films), against 53% for one constant. By a split made afterwards, the 71 that are based on transition metals give 21% against 28%, with 83% of clearly different pairs in the right order, where our bar is 85%. All ten that measure over 300 µΩ cm came out at 0.4 to 0.7 of that. Only one of the 93 held nitrogen, and none was a boride or phosphide of an early transition metal.", "numerical_tests": "In tests on other cells, a 4×4×4 mesh moved seven resistivities by −2 to +7%. In PBEsol, 200 atoms moved three glasses' by about 1%, and raised a better conductor's by 19%. Our own sum on VASP's matrix elements agreed within 3% in three cells, in r²SCAN and PBEsol.", "cautions": ["Some of these results are doubtful; see the notes after them."], "at_300_k_microohm_cm": 148.0, "its_standard_error_over_the_cells": 2.0, "by_cell_microohm_cm": {"1": 148.0, "2": 147.0, "3": 153.0, "4": 155.0, "5": 139.0, "6": 148.0}, "at_other_broadenings_microohm_cm": {"0.05 eV": 151.0, "0.2 eV": 146.0, "0.4 eV": 142.0}, "notes_on_the_results": {"cautions": ["In cell 1, Bragg reflections are stronger than in most of our glasses, and such partial order can lower the resistivity.", "In cells 1, 4 and 6, the program found no broadening at which the conductivity is level at 300 K.", "Among the checked alloys that were calculated at 100 to 200 µΩ cm, one constant did as well as this method (22%), so a small difference from another such alloy may not be real."]}}, "thermal_conductivity": {"method": "The electrons' part is from the same Kubo–Greenwood sums, in r²SCAN without spin, by our plane-wave PAW DFT code. The vibrations' part is by the harmonic theory of Allen and Feldman, in r²SCAN without spin, by our plane-wave PAW DFT code. That relaxed the atoms of cells 1 and 2 again, and found the force constants by perturbation theory, at 500 eV and Γ with the levels smeared by 0.2 eV. They were interpolated to 4×4×4 wavevectors, and the theory's delta function was given a standard deviation of 0.42 to 0.43 meV. The structure is frozen at every temperature. Anharmonicity and the long free paths of sound waves are left out.", "known_error": "It failed our check on 17 totals from laboratories, with a root-mean-square error of the logarithm of 44%, against 42% for a guess from one resistivity for all. Without one paper's three Fe–Sn films, whose values are indirect, those are 27 and 39%. By a split made afterwards, the seven non-magnetic ones, all bulk glasses of Zr or Pd, give 9 and 15%, but are too few to judge by. The electrons' part has the resistivity's error. In five non-magnetic glasses the vibrations' part was 0.4 to 0.8 of what the measured total leaves after the Wiedemann–Franz law. Only room temperature was compared.", "total_at_300_k_w_per_m_k": 5.53, "electrons_part_at_300_k_w_per_m_k": 4.98, "their_lorenz_number_v2_per_k2": 2.46e-08, "vibrations_part_at_300_k_w_per_m_k": 0.55, "total_by_temperature_w_per_m_k": {"100 K": 2.1, "150 K": 2.99, "200 K": 3.84, "250 K": 4.69, "300 K": 5.53, "400 K": 7.21, "500 K": 8.91, "600 K": 10.6}}, "thermopower": {"method": "The same Kubo–Greenwood sums, in r²SCAN without spin, by our plane-wave PAW DFT code.", "known_error": "It isn't converged in the mesh or the broadening, and halving or doubling that flipped its sign in about a third of 270 alloys. In three papers' nine glasses, eight of them based on Ca or Ga, its sign was right, and its root-mean-square error was 4 µV/K, against 6 for guessing zero. It didn't follow their changes with composition.", "at_300_k_microvolt_per_k": -1.2, "its_standard_error_over_the_cells": 1.0, "at_other_broadenings_microvolt_per_k": {"0.05 eV": -2.6, "0.2 eV": 1.1}}, "density_of_states": {"method": "Our sums over the same levels, in r²SCAN without spin, by our plane-wave PAW DFT code, each broadened by exp(−x²/s²) with s = 0.15 eV, and counting both spins.", "known_error": "It wasn't checked against measurements. A measured Sommerfeld coefficient is larger than the bare one, by the electrons' coupling to vibrations and spins.", "at_the_fermi_level_per_ev_and_atom": 0.76, "bare_sommerfeld_coefficient_mj_per_k2_and_mole_of_atoms": 1.8, "by_depth_below_the_fermi_level_per_ev_and_atom": {"0.5 eV": 0.9, "1 eV": 1.03, "1.5 eV": 1.18, "2 eV": 1.29, "2.5 eV": 1.31, "3 eV": 1.03, "3.5 eV": 0.67, "4 eV": 0.63, "4.5 eV": 0.78, "5 eV": 0.8, "5.5 eV": 0.34, "6 eV": 0.2, "6.5 eV": 0.14, "7 eV": 0.09, "7.5 eV": 0.1, "8 eV": 0.05}}, "thermodynamics": {"method": "Our harmonic sums over the modes of cells 1 and 2, in r²SCAN without spin, by our plane-wave PAW DFT code, at constant volume and with no part for electrons or spins.", "known_error": "They weren't checked against measurements. They leave out anharmonicity, expansion, the glass transition and the configurational entropy.", "heat_capacity_j_per_g_k": {"100 K": 0.104, "150 K": 0.122, "200 K": 0.129, "250 K": 0.133, "300 K": 0.135, "400 K": 0.137, "500 K": 0.138, "600 K": 0.139}, "vibrational_entropy_at_300_k_j_per_k_and_mole_of_atoms": 39.4, "zero_point_energy_mev_per_atom": 24.2}, "notes_on_the_results": {"remarks": ["4 of the 6 melts showed Bragg peaks at first, and ended amorphous only when cooled again, faster."]}, "run_times": ["r²SCAN ground state and Kubo–Greenwood sums in our DFT code, 6 runs (100 atoms): 377 to 464 s each on 16 vCPUs (AMD EPYC).", "r²SCAN relaxation, perturbation theory and Allen–Feldman sums in our DFT code, 2 runs (100 atoms): 877 to 893 s each on 16 vCPUs (AMD EPYC)."]}